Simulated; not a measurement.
{"formula": "MnFeAl2", "space_group": "I4/mmm", "property": "magnetocrystalline anisotropy and orbital moments", "method": {"name": "r²SCAN with spin–orbit coupling, in the projected form, by second variation, summed by tetrahedra", "program": "dft", "known_error": "On 20 ferromagnetic metals in our tests, given their measured structures and orders, it had the measured easy direction for 16 and the anisotropy constant within a factor of two for 10, but another order can reverse its sign. r²SCAN has no unique form for spins that can tilt. On 60 random magnets with small cells, in the DFT code but with smearing, older PAW data and coarser k-meshes, the spin–orbit part in its multicollinear form, which we trust less, differed from the projected form's by a median of 21%, and had the other sign for 6. In the projected form, second variation came within 10% of self-consistent runs for 56 of the 58 of those that had both."}, "notes": ["These values belong to the calculated collinear order, which may well not be the real one, and another order would have others.", "In the calculated order, spins are parallel out to 2.69 Å, and opposed in all of the Fe–Mn pairs at 3.69 Å and in none of the Fe–Fe pairs at 3.81 Å. The real crystal's pattern can be another.", "The anisotropy is for 0 K, and includes the dipolar energy. We haven't tested the orbital moments against measurements.", "The remaining notes are on the crystal's structure and ground state.", "r²SCAN can give a metal moments that are too large, or that the real one lacks, and can choose the wrong order."], "values": {"anisotropy_constant_MJ_per_m3": -0.3, "anisotropy_energy_meV_per_magnetic_atom": -0.05, "easy_plane_at_right_angles_to": "c", "direction_is_clear_of_the_k_point_error": true, "orbital_moments_μB": {"spins along c": {"Mn": 0.019, "Fe": 0.047}, "spins along a": {"Mn": 0.016, "Fe": 0.047}}}, "structure": {"cell": {"a": 3.808, "c": 7.377}, "sites": [["Mn", "2a", 0, 0, 0], ["Fe", "2b", 0, 0, 0.5], ["Al", "4d", 0, 0.5, 0.25]], "relaxed_in": "r²SCAN", "starting_structure": "a calculated one from the Alexandria database"}, "ground_state": {"method": "r²SCAN", "program": "dft", "energy_above_hull_meV_per_atom": 0, "magnetic_order": "antiferromagnetic"}, "notes_on_the_results": {"notes": ["Spin–orbit coupling is added to the collinear state by second variation. In r²SCAN the spin moments within atomic spheres are Mn ±3.25, Fe ±2.45 μB. The magnetic atoms are taken to be those of Mn and Fe.", "The spins lie in the plane at right angles to c. Along c they cost 0.050 meV per magnetic atom more, so K = −0.302 MJ/m³, to within about 0.014 from the k-points and how they are summed.", "In meV per magnetic atom, the energy along a less that along c is made of +0.089 from spin–orbit coupling in second variation with smearing, +0.002 from removing the smearing and −0.141 from the dipolar fields between the atoms (without a sample's shape). Half the change in each element's spin–orbit energy is Mn +0.056, Fe +0.033, Al −0.001. That splits what two elements cause together equally between them, and would add up to the first part if second order were exact.", "Orbital moments are means over a site's atoms, projected on orthogonalised (Löwdin) atomic orbitals, in second variation, and positive where parallel to the atom's spin.", "The dipolar part is summed over the spin density of the run without spin–orbit coupling. It leaves out each atom's field on itself, taking an atom to be all the points that lie nearest to it. With touching spheres as the atoms, it would be −0.140 meV per magnetic atom, in place of −0.141.", "In its projected form, r²SCAN sees the spin density only along the direction that is being tested, so a tilt of the spins away from that direction has no exchange field.", "The finest k-mesh has 3,456 points. The directions' energies are summed on it by tetrahedra, which have no smearing but converge more slowly with the k-mesh. The density, the spin and orbital moments and the elements' shares have a Gaussian smearing of 0.1 eV. The PAW data and the cutoff, of 561 eV, are the defaults of the DFT code."]}, "run_times": {"this_property": ["r²SCAN single point (8 atoms, 432 k-points, spin-polarised): 23 s on 4 vCPUs (Intel Xeon).", "NumPy and SciPy, dipolar sum over the spin density: 6 s on 4 vCPUs (Intel Xeon).", "r²SCAN single point with force-theorem magnetic anisotropy, continued from the converged state (8 atoms, 432 k-points, 3,456-point k-mesh for the non-self-consistent bands, spin-polarised): 4.4 min on 4 vCPUs (Intel Xeon).", "Together these used 20 vCPU-minutes."]}}